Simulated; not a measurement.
{"series": "HCOOH* + Br* → HCOO* + HBr* on Mo(110)", "what_changes": "the layer that covers the face", "about": "These values are gathered from the members' own records, and the series may have further members that aren't given here. A pair of members is compared in the methods that have both. The methods disagree on it if two put it in opposite orders, each by more than any stated margin, and it's otherwise too close to tell if one is within that margin. Signs are counted likewise. A percentage is null where the mean size is within the margin. Agreement between methods doesn't show that they're right.", "quantities": [{"quantity": "the top above the reactants, in eV", "methods_and_checks": ["Plane-wave PAW DFT. rev-vdW-DF2 made the structures and vibrations, from starts that learned potentials proposed, and r²SCAN+rVV10, optB88-vdW and RPBE are single points on those structures. optB88-vdW is close kin to rev-vdW-DF2, so their agreement shows little. RPBE has no dispersion, so it binds large fragments too weakly, to the slab and to each other. A star marks what is adsorbed. Energies are electronic, with no zero-point energy unless they say so. PET-MAD ran with D3 dispersion. A covered cell keeps its whole layer, and no barrier to getting through that is counted. Against 15 barriers of small molecules on Ru, Rh, Ir and NiAl, derived from measurements (three are those of functionals that match molecular beams, one of them RPBE), the mean absolute error was 0.41 eV (46% of the mean size) in rev-vdW-DF2, 0.50 (55%) in r²SCAN+rVV10, 0.35 (39%) in optB88-vdW and 0.16 (18%) in RPBE. On average rev-vdW-DF2 put the 7 from the gas 0.56 eV (77%) too low, the 5 splittings on the surface 0.29 eV (31%) too low and the 3 recombinations 0.28 eV (22%) too high. In rev-vdW-DF2, 29 differences between them of over 0.2 eV (0.87 on average) were 58% off, and 86% had the right sign. So rev-vdW-DF2 missed our pass mark (0.2 eV and 25%, with differences under 50% off and 85% right in sign). RPBE met it. Trends between faces are barely tested. No measured case had a halogen, a precursor or a large ligand, or was on Mo or a silicide. That check is of clean faces. Among spectators only two values were checked, water's binding among O on Ru and CO's barrier to burning among O on Rh (with 0.44 of a layer, against the measured 0.5), and the mean absolute error was 0.18 eV (20% of the mean size) in rev-vdW-DF2, 0.33 (37%) in r²SCAN+rVV10, 0.18 (21%) in optB88-vdW and 0.27 (30%) in RPBE. These are too few for a pass."], "members": [{"member": "none", "rev-vdW-DF2": 1.44, "r²SCAN+rVV10": 1.56, "optB88-vdW": 1.46, "RPBE": 1.47}, {"member": "Br*, 6 in the cell, or 5.3 a nm²", "note": "Its own record lists doubts. ", "rev-vdW-DF2": 1.35, "r²SCAN+rVV10": 1.42, "optB88-vdW": 1.27, "RPBE": 1.19}], "agreement": {"margin": 0.05, "all methods but RPBE": {"on_each_member's_sign": {"agree": 2, "disagree": 0}, "on_each_pair's_order": {"agree": 1, "disagree": 0}}, "all methods": {"on_each_member's_sign": {"agree": 2, "disagree": 0}, "on_each_pair's_order": {"agree": 1, "disagree": 0}}, "r²SCAN+rVV10 against rev-vdW-DF2": {"on_each_member's_sign": {"agree": 2, "disagree": 0}, "on_each_pair's_order": {"agree": 1, "disagree": 0}, "mean_difference": 0.095, "mean_absolute_difference_as_percent_of_the_mean_size": 6.8, "mean_absolute_difference_in_changes_between_members_as_percent_of_their_mean_size": 55.6}, "optB88-vdW against rev-vdW-DF2": {"on_each_member's_sign": {"agree": 2, "disagree": 0}, "on_each_pair's_order": {"agree": 1, "disagree": 0}, "mean_difference": -0.03, "mean_absolute_difference_as_percent_of_the_mean_size": 3.6, "mean_absolute_difference_in_changes_between_members_as_percent_of_their_mean_size": 111.1}, "RPBE against rev-vdW-DF2": {"on_each_member's_sign": {"agree": 2, "disagree": 0}, "on_each_pair's_order": {"agree": 1, "disagree": 0}, "mean_difference": -0.065, "mean_absolute_difference_as_percent_of_the_mean_size": 6.8, "mean_absolute_difference_in_changes_between_members_as_percent_of_their_mean_size": 211.1}}}]}